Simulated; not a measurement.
{"formula": "MgGa", "space_group": "P4/mmm", "property": "orbital make-up of the electronic states", "method": {"name": "r²SCAN, with Löwdin's projections of the states", "program": "our DFT code", "known_error": "In our tests on 61 crystals, our DFT code and VASP agreed within 0.05 eV on a centre and 1 point on a share nine times in ten, but another choice of orbitals often changes a share by 10 to 60% of itself, and typically moves a centre by 0.1 eV, or by 0.3 for an early metal's d and 0.7 for a metal's p."}, "notes": ["Our DFT code projects the states on free atoms' orbitals, made orthogonal by Löwdin's method, and our own script averages over energy, so counts and shares are approximate.", "A shell's centre is the mean energy of the middle 80% of its filled states, over all its element's atoms, and its marks are the means around their 10% and 90% points. Its count includes its share of the bonds, so a formally empty shell has one too.", "Energies are from the Fermi level, and states are counted down to −17 eV. A shell may have gaps between its marks, so its centre is a mean and needn't be a level. Weight in a distant band can pull a mark far out, and the centre too.", "Densities of states are of both spins, and are converged to about 5%, except beside narrow peaks and in dips. Those at the Fermi level are averaged over about 0.1 eV, so beside a steep edge they take in its tail.", "The rest of the states lies in shells that aren't named, such as most elements' outer s, or in no orbital, as between the atoms. Most metals' empty p shells aren't projected on, so their neighbours' counts and shares take in part of that weight."], "caution": "The crystal's structure or ground state is in some doubt; see the notes after the results.", "structure": {"cell": {"a": 3.012, "c": 4.056}, "sites": [["Mg", "1a", 0, 0, 0], ["Ga", "1d", 0.5, 0.5, 0.5]], "relaxed_in": "r²SCAN", "starting_structure": "a calculated one from the Materials Project"}, "values": {"filled_shells": {"Ga 4s": {"electrons_per_atom": 1.5, "centre_eV": -6.04, "lower_mark_eV": -9.1, "upper_mark_eV": -1.7}, "Ga 4p": {"electrons_per_atom": 2.8, "centre_eV": -3.1, "lower_mark_eV": -7.3, "upper_mark_eV": -0.6}}, "states_at_the_fermi_level_per_eV_per_atom": 0.31, "mean_states_per_eV_per_atom_in_ranges_from_the_fermi_level": {"−1.5 to 0 eV": 0.34, "−0.3 to 0 eV": 0.33, "0 to 0.3 eV": 0.31, "0 to 1.5 eV": 0.34}, "shares_at_the_fermi_level_percent": {"Ga 4p": 64, "Ga 4s": 13, "the rest": 23}, "states_at_the_fermi_level_per_eV_per_atom_of_its_element": {"Ga 4s": 0.079, "Ga 4p": 0.4}}, "ground_state": {"method": "r²SCAN", "program": "our DFT code", "energy_above_hull_meV_per_atom": 46, "magnetic_order": "none"}, "notes_on_the_results": {"notes": ["Within 1.5 eV of the Fermi level the density of states, per eV and atom and averaged over about 0.1 eV, is highest (0.36) at +1.30 eV. Within 1.5 eV of the Fermi level it is lowest (0.31) at +0.15 eV.", "The remaining notes are on the crystal's structure and ground state.", "The crystal lies 46 meV per atom above another structure of this formula, one built by analogy with a form of CaGa, in space group Cmcm.", "Another structure of this formula, one from the Materials Project in space group I4_1/a, lies 38 meV per atom below the crystal."]}, "run_times": {"this_property": ["Our DFT code, r²SCAN single point with density of states (2 atoms, 1,296 k-points, 7,744-point k-mesh for the density of states): 13 s on 4 vCPUs (Intel Xeon)."]}}